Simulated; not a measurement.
{"material": "amorphous SiO₂/largely crystalline HfO₂ with an oxide layer of 50% Be and 50% V", "family": "dipole layers between amorphous silica and largely crystalline hafnia", "design": {"dopant": "V", "codopant": "Be", "share": 50}, "added_cations_1e14_per_cm2": {"Be": 3.63, "V": 3.63}, "method": "Learned potentials made this structure. NEP89 quenched the two films, and PET-MAD relaxed them, and then, with every mass set to 25 u, melted the middle of the stack at 5000 K, held it at 3200 K for 4.5 ps, cooled it to 1400 K in 9 ps and then to 100 K, and relaxed it. r²SCAN at 500 eV (PAW, Γ point, dipole correction) then relaxed it for up to 12 steps, towards 0.12 eV/Å. Atoms tagged 0 stayed where the potentials put them, and those tagged 2 moved as one body. The undoped stacks' and crystalline oxides' values were calculated beforehand in the DFT code, with the same PAW files. A threshold shift is the vacuum step of a blank, which is the same stack with a layer of HfO₂, less this stack's.", "check_against_measurements": "This method missed its check: for six elements, differences between mean shifts were 0.32 V off, where 0.25 was allowed and predicting no change gives 0.44. That supports a large change's direction, and not its size. The other quantities are unchecked. No measured shift was compared for Be. No measured shift was compared for V.", "limits": "There is no silicon channel, gate metal or fixed charge, and the layer was put at the interface by hand. The potentials have no explicit long-range electrostatics. PET-MAD's energies favour large dipoles more than r²SCAN's do, so it probably exaggerates differences between layers. The slab's free faces can set its gap. The melt's height is fixed by an assumed volume for each oxide, which the added thickness mostly repeats.", "note": "This is one small glass. Its step scatters from glass to glass by 0.6 to 1.2 V, depending on the layer, so only the mean of many is a prediction. A state's shares are as the DFT code divides it among the atoms, and another division would give other shares.", "zero_of_the_shifts": "The blank only adds HfO₂ to HfO₂, which should shift nothing, yet its vacuum step lies 0.26 ± 0.05 V from that of the stack with no layer, for an unknown cause. So the zero of these shifts is unsure by about that much, and those from the blank were mostly more negative than the measured ones.", "threshold_shift_of_all_cells_V": {"mean": 0.004, "standard_error": 0.084, "cells": 123, "mean_from_the_stack_with_no_layer": 0.261}, "r2SCAN": {"vacuum_step_hafnia_less_silica_eV": -1.302, "slab_gap_eV": 2.061, "highest_filled_state_shares": {"Si": 0.0, "O": 0.96, "Hf": 0.04, "Be": 0.0, "V": 0.0}, "lowest_empty_state_shares": {"Si": 0.0, "O": 0.24, "Hf": 0.02, "Be": 0.0, "V": 0.73}, "threshold_shift_V": 0.34, "largest_force_left_eV_per_angstrom": 0.109, "dopants": {"Be": {"effective_coordination_number": 3.14, "oxygen_bond_angstrom": 1.573, "share_of_its_oxygens_on_Si": 0.3, "share_of_its_oxygens_on_Hf": 0.6}, "V": {"effective_coordination_number": 3.98, "oxygen_bond_angstrom": 1.724, "share_of_its_oxygens_on_Si": 0.19, "share_of_its_oxygens_on_Hf": 0.62}}, "Si_O_Si_bridges": 44, "oxygens_on_one_Si": 8, "O_O_bonds": 0}, "structure_from_the_learned_potentials": {"cell_angstrom": [10.5, 10.5, 29.0], "elements": "Si O Si O O Si Si O Si O O O O Si O Si O O O O Si O Si O O Si Si Si O O O O Si O O Si O O O Si O O O Si O Si O O O O O O O Si Si O O O O O O O Si Si Si O Si O O Si O O Hf Hf Hf Hf Hf O O O Hf Hf O Hf Hf O O O O O O Hf O O O O O O Hf Hf O Hf O O O O O O Hf O O O Hf O Hf O Hf Hf O O O O O Hf O Hf O O O O O Hf Hf O Hf Hf O O O O O O O O O O O O Be O Be O Be V O O O O O V V Be O O V O", "tags": "1111001010010000000001011110000101010010101000101011001100011111111100112221222221112211211212121111121211121212221211212212121212211221211121221111111111111111111111", "positions_angstrom": [[7.223, 4.809, 9.169], [1.265, 9.819, 12.744], [10.28, 9.413, 12.146], [6.837, 3.336, 17.173], [0.617, 8.298, 5.84], [5.634, 7.336, 8.521], [5.808, 4.656, 11.663], [6.863, 6.361, 8.971], [10.266, 7.448, 14.468], [8.092, 10.269, 7.917], [0.619, 5.64, 5.976], [4.926, 7.876, 9.866], [3.835, 1.949, 5.35], [0.667, 4.243, 6.806], [4.625, 6.351, 7.695], [8.202, 0.136, 6.322], [4.425, 3.103, 7.592], [7.179, 9.641, 5.51], [0.771, 4.534, 8.405], [8.822, 2.155, 8.551], [4.677, 1.736, 8.43], [6.007, 4.224, 10.091], [8.435, 2.931, 7.184], [2.572, 9.975, 10.115], [5.038, 3.436, 12.404], [2.18, 6.009, 11.337], [2.653, 1.097, 10.573], [1.352, 7.004, 6.436], [7.817, 1.752, 6.199], [5.42, 7.312, 5.349], [9.778, 3.491, 6.484], [0.542, 6.054, 14.318], [3.579, 0.453, 5.993], [6.777, 1.123, 12.856], [2.006, 3.444, 6.373], [4.582, 7.614, 11.436], [9.753, 10.49, 5.842], [1.272, 7.04, 8.07], [2.989, 7.339, 11.767], [5.799, 8.831, 5.915], [5.049, 8.928, 12.252], [2.869, 7.014, 5.888], [1.112, 1.294, 9.927], [7.788, 0.97, 8.965], [6.238, 1.427, 8.754], [0.658, 9.84, 6.338], [8.586, 4.624, 10.063], [2.009, 0.063, 5.783], [0.726, 6.351, 10.594], [0.725, 9.852, 7.947], [7.884, 0.446, 10.47], [9.897, 8.059, 12.984], [3.978, 0.544, 7.571], [3.627, 3.347, 6.196], [0.661, 4.712, 13.444], [10.472, 9.383, 10.526], [5.976, 8.555, 7.508], [4.214, 4.76, 5.597], [7.401, 4.099, 7.707], [2.003, 4.905, 12.52], [7.302, 4.69, 12.324], [3.857, 1.847, 9.8], [8.652, 4.139, 11.622], [1.349, 5.838, 9.157], [8.133, 1.051, 11.948], [5.22, 6.151, 11.838], [1.03, 10.172, 9.527], [9.923, 4.664, 12.425], [4.566, 9.791, 5.432], [4.319, 6.324, 6.092], [9.2, 0.029, 12.608], [2.783, 5.436, 9.902], [6.846, 4.451, 22.12], [9.433, 2.698, 23.218], [4.183, 9.7, 23.211], [8.42, 7.686, 17.333], [9.436, 9.697, 23.216], [8.286, 0.951, 23.644], [5.437, 6.198, 21.635], [2.715, 6.2, 21.831], [1.599, 4.451, 22.122], [5.951, 6.37, 19.278], [9.332, 9.788, 16.42], [3.208, 0.772, 18.074], [9.432, 6.196, 23.217], [5.477, 4.453, 23.594], [9.36, 8.694, 18.945], [0.122, 6.413, 18.402], [0.227, 7.953, 23.584], [6.792, 8.117, 19.994], [7.979, 1.239, 17.978], [1.6, 7.951, 22.114], [1.589, 7.98, 19.972], [8.285, 4.451, 23.646], [3.512, 9.749, 14.61], [0.226, 4.446, 23.592], [3.248, 1.699, 16.436], [1.229, 4.474, 19.94], [0.562, 9.658, 19.458], [5.34, 10.242, 13.708], [3.656, 4.151, 15.094], [6.848, 7.946, 22.116], [1.043, 0.51, 15.229], [2.712, 2.703, 21.834], [4.828, 2.051, 18.383], [0.314, 2.614, 17.419], [4.663, 1.729, 14.055], [0.188, 2.693, 21.636], [6.567, 2.738, 19.026], [7.967, 6.196, 21.824], [9.002, 1.695, 15.51], [5.434, 2.709, 21.635], [6.85, 0.95, 22.116], [2.712, 9.701, 21.823], [7.77, 9.915, 19.442], [5.476, 0.952, 23.583], [0.075, 2.437, 19.467], [2.071, 6.146, 19.04], [8.286, 7.943, 23.644], [8.083, 6.205, 18.703], [7.962, 2.702, 21.829], [3.036, 7.954, 23.641], [9.612, 0.678, 19.715], [4.183, 2.702, 23.221], [4.193, 9.653, 17.732], [1.597, 0.95, 22.117], [7.157, 9.402, 17.538], [3.036, 0.949, 23.642], [4.758, 4.623, 17.273], [0.185, 9.702, 21.63], [5.477, 7.951, 23.587], [5.163, 8.444, 16.51], [4.969, 2.747, 16.121], [3.036, 4.454, 23.651], [4.185, 6.201, 23.22], [9.586, 5.578, 19.777], [5.435, 9.696, 21.628], [8.712, 2.53, 11.763], [2.171, 5.416, 17.178], [6.46, 4.516, 19.963], [0.192, 6.196, 21.637], [1.736, 1.007, 19.818], [0.226, 0.946, 23.59], [7.959, 9.698, 21.834], [4.012, 6.996, 15.798], [4.02, 6.587, 19.044], [6.393, 0.865, 15.848], [2.892, 1.527, 12.095], [5.99, 2.564, 13.525], [9.058, 3.69, 19.472], [0.344, 10.17, 16.426], [1.292, 10.119, 17.661], [7.507, 3.683, 15.844], [1.82, 9.814, 14.378], [6.157, 8.976, 14.91], [6.505, 3.359, 14.751], [0.667, 3.442, 14.475], [9.07, 7.254, 15.52], [6.365, 7.085, 17.328], [10.121, 2.952, 15.854], [7.919, 0.478, 16.504], [3.905, 2.383, 12.824], [6.782, 0.993, 20.079], [9.027, 4.199, 15.97], [3.627, 5.356, 16.27], [0.951, 8.455, 15.095]]}, "structure_after_r2SCAN": {"cell_angstrom": [10.5, 10.5, 29.0], "elements": "Si O Si O O Si Si O Si O O O O Si O Si O O O O Si O Si O O Si Si Si O O O O Si O O Si O O O Si O O O Si O Si O O O O O O O Si Si O O O O O O O Si Si Si O Si O O Si O O Hf Hf Hf Hf Hf O O O Hf Hf O Hf Hf O O O O O O Hf O O O O O O Hf Hf O Hf O O O O O O Hf O O O Hf O Hf O Hf Hf O O O O O Hf O Hf O O O O O Hf Hf O Hf Hf O O O O O O O O O O O O Be O Be O Be V O O O O O V V Be O O V O", "tags": "1111001010010000000001011110000101010010101000101011001100011111111100112221222221112211211212121111121211121212221211212212121212211221211121221111111111111111111111", "positions_angstrom": [[7.23, 4.812, 9.155], [1.32, 9.759, 12.673], [10.318, 9.37, 12.104], [6.853, 3.39, 17.039], [0.617, 8.298, 5.84], [5.634, 7.336, 8.521], [5.829, 4.629, 11.628], [6.863, 6.361, 8.971], [10.37, 7.39, 14.381], [8.092, 10.269, 7.917], [0.619, 5.64, 5.976], [4.926, 7.877, 9.857], [3.835, 1.949, 5.35], [0.667, 4.243, 6.806], [4.625, 6.351, 7.695], [8.202, 0.136, 6.322], [4.425, 3.103, 7.592], [7.179, 9.641, 5.51], [0.771, 4.534, 8.405], [8.822, 2.155, 8.551], [4.677, 1.736, 8.43], [6.021, 4.202, 10.058], [8.435, 2.931, 7.184], [2.581, 9.963, 10.089], [5.031, 3.415, 12.337], [2.237, 5.978, 11.293], [2.647, 1.081, 10.556], [1.352, 7.004, 6.436], [7.817, 1.752, 6.199], [5.42, 7.312, 5.349], [9.778, 3.491, 6.484], [0.668, 6.008, 14.225], [3.579, 0.453, 5.993], [6.828, 1.131, 12.799], [2.006, 3.444, 6.373], [4.625, 7.593, 11.426], [9.753, 10.49, 5.842], [1.272, 7.04, 8.07], [3.046, 7.286, 11.776], [5.799, 8.831, 5.915], [5.1, 8.908, 12.224], [2.869, 7.014, 5.888], [1.103, 1.268, 9.922], [7.788, 0.97, 8.965], [6.238, 1.427, 8.754], [0.658, 9.84, 6.338], [8.599, 4.622, 10.034], [2.009, 0.063, 5.783], [0.776, 6.345, 10.588], [0.725, 9.852, 7.947], [7.918, 0.428, 10.456], [9.945, 8.008, 12.92], [3.978, 0.544, 7.571], [3.627, 3.347, 6.196], [0.717, 4.665, 13.345], [10.482, 9.34, 10.487], [5.976, 8.555, 7.508], [4.214, 4.76, 5.597], [7.401, 4.099, 7.707], [2.054, 4.815, 12.416], [7.322, 4.618, 12.286], [3.851, 1.84, 9.796], [8.686, 4.116, 11.581], [1.369, 5.835, 9.141], [8.2, 1.037, 11.922], [5.291, 6.141, 11.811], [1.036, 10.152, 9.515], [9.94, 4.684, 12.377], [4.566, 9.791, 5.432], [4.319, 6.324, 6.092], [9.259, 0.002, 12.58], [2.823, 5.438, 9.845], [6.836, 4.521, 21.94], [9.423, 2.768, 23.039], [4.173, 9.77, 23.031], [8.494, 7.685, 17.211], [9.426, 9.767, 23.036], [8.276, 1.021, 23.464], [5.427, 6.268, 21.456], [2.705, 6.27, 21.651], [1.589, 4.521, 21.943], [5.942, 6.415, 19.109], [9.38, 9.757, 16.322], [3.25, 0.78, 17.945], [9.422, 6.266, 23.038], [5.467, 4.523, 23.415], [9.353, 8.735, 18.846], [0.09, 6.492, 18.198], [0.217, 8.023, 23.405], [6.761, 8.177, 19.825], [8.005, 1.285, 17.77], [1.59, 8.021, 21.935], [1.582, 8.041, 19.799], [8.275, 4.521, 23.467], [3.589, 9.707, 14.562], [0.216, 4.516, 23.412], [3.264, 1.688, 16.307], [1.231, 4.564, 19.749], [0.55, 9.72, 19.296], [5.402, 10.242, 13.651], [3.665, 4.134, 14.947], [6.838, 8.015, 21.936], [1.07, 0.479, 15.107], [2.702, 2.772, 21.655], [4.859, 2.072, 18.233], [0.303, 2.619, 17.245], [4.677, 1.708, 13.969], [0.178, 2.763, 21.457], [6.588, 2.792, 18.874], [7.957, 6.266, 21.645], [9.051, 1.617, 15.325], [5.424, 2.778, 21.455], [6.84, 1.02, 21.937], [2.702, 9.771, 21.643], [7.752, 9.933, 19.288], [5.466, 1.022, 23.404], [0.066, 2.472, 19.288], [2.07, 6.231, 18.83], [8.276, 8.013, 23.464], [8.083, 6.268, 18.633], [7.952, 2.772, 21.65], [3.026, 8.024, 23.462], [9.608, 0.739, 19.54], [4.173, 2.772, 23.041], [4.251, 9.678, 17.569], [1.587, 1.02, 21.937], [7.184, 9.408, 17.383], [3.026, 1.019, 23.462], [4.731, 4.626, 17.145], [0.175, 9.772, 21.451], [5.467, 8.021, 23.408], [5.198, 8.424, 16.365], [4.972, 2.765, 16.006], [3.026, 4.524, 23.472], [4.175, 6.271, 23.041], [9.614, 5.614, 19.61], [5.425, 9.766, 21.448], [8.798, 2.509, 11.725], [2.155, 5.474, 16.983], [6.431, 4.567, 19.794], [0.182, 6.266, 21.458], [1.724, 1.072, 19.658], [0.216, 1.015, 23.411], [7.949, 9.768, 21.654], [4.088, 6.963, 15.597], [4.017, 6.701, 18.773], [6.417, 0.864, 15.696], [2.867, 1.512, 12.078], [5.998, 2.534, 13.43], [9.052, 3.733, 19.291], [0.366, 10.198, 16.317], [1.338, 10.114, 17.518], [7.505, 3.704, 15.701], [1.894, 9.788, 14.296], [6.254, 8.968, 14.812], [6.506, 3.345, 14.632], [0.703, 3.364, 14.329], [9.174, 7.203, 15.424], [6.428, 7.079, 17.158], [10.116, 2.906, 15.674], [7.932, 0.442, 16.359], [3.9, 2.373, 12.77], [6.813, 1.045, 19.898], [9.027, 4.167, 15.752], [3.632, 5.365, 16.102], [1.064, 8.404, 14.973]]}, "run_times": ["melt and quench of 2 cells with the learned potential PET-MAD, 64 runs (166 atoms): 1,975 to 5,824 s each on 4 vCPUs (AMD EPYC, Intel Xeon).", "r²SCAN relaxation, 127 runs (166 atoms): 112 to 1,187 s each on 16 vCPUs (AMD EPYC, Intel Xeon).", "HSE06 single point, 4 runs (166 atoms): 580 to 856 s each on 16 vCPUs (AMD EPYC, Intel Xeon)."]}